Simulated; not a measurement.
{"formula": "Fe3TiV2(PO4)6", "space_group": "P1", "property": "magnetic ground state among collinear orders", "method": {"name": "r²SCAN+U (U = 2.5 eV on Fe, 1.4 eV on Ti and 1 eV on V)", "program": "dft", "known_error": "On oxides and halides with a U in our tests, it told rightly whether a magnet has a net moment or is an antiferromagnet in 158 of 184, missed measured ordered moments by 0.3 μB on average, and gave an order to 10 of 11 that really have none. Its competing phases and elements may have used any of our builds. Put on one zero, their energies agreed within 0.13 meV per atom in nine of ten, but about one magnetic run in fifty ended in another state."}, "notes": ["The moments are spins alone, and a site's is that within a sphere whose radius is about 0.4 of its atom's shortest bond.", "A label such as Fe2 counts that element's sites, in the structure's order.", "In our tests on oxides, the gap in r²SCAN with a U missed measured ones by 0.5 eV on average, and was about as often too wide as too narrow.", "With a U, an order of the d orbitals can distort a crystal far more than it really does."], "caution": "Some of these results are doubtful; see the notes after them.", "values": {"magnetic_order": "ferrimagnetic", "kind_of_order_is_decided_in_this_method": false, "net_moment_μB_per_formula_unit": 0.0, "site_moments_μB": {"Fe2": 3.98, "Fe1": 3.98, "Fe3": -3.98, "V2": -1.68, "V1": -2.21, "O5": 0.09, "O1": 0.1, "O20": 0.09, "O18": 0.04, "O22": 0.05, "O3": 0.05, "O16": -0.09, "O21": -0.08, "O12": -0.08, "O24": 0.08, "O8": 0.08, "O4": 0.08, "O7": 0.05, "O11": 0.05, "O2": 0.05, "O14": -0.03, "O23": -0.05, "O19": -0.03}, "list_of_orders": [{"order": "spins opposed in all of the Fe2–V1 pairs at 2.97 Å, all of the Fe3–V2 pairs at 2.97 Å, all of the Fe1–V2 pairs at 3.00 Å, all of the Fe1–Fe2 pairs at 4.27 Å and all of the Fe1–V1 pairs at 4.96 Å", "energy_meV_per_magnetic_atom": -16.8}, {"order": "the ground state's order (spins opposed in all of the Fe2–V1 pairs at 2.97 Å, none of the Fe3–V2 pairs at 2.97 Å, all of the Fe1–V2 pairs at 3.00 Å, none of the Fe1–Fe2 pairs at 4.27 Å and all of the Fe1–V1 pairs at 4.96 Å)", "energy_meV_per_magnetic_atom": -16.7}, {"order": "spins opposed in all of the Fe2–V1 pairs at 2.97 Å, none of the Fe3–V2 pairs at 2.97 Å, none of the Fe1–V2 pairs at 3.00 Å, all of the Fe1–Fe2 pairs at 4.27 Å and none of the Fe1–V1 pairs at 4.96 Å", "energy_meV_per_magnetic_atom": -16.4}, {"order": "Fe opposed to V (spins opposed in all of the Fe2–V1 pairs at 2.97 Å, all of the Fe3–V2 pairs at 2.97 Å, all of the Fe1–V2 pairs at 3.00 Å, none of the Fe1–Fe2 pairs at 4.27 Å and all of the Fe1–V1 pairs at 4.96 Å)", "energy_meV_per_magnetic_atom": -12.7}, {"order": "parallel spins", "energy_meV_per_magnetic_atom": 0}]}, "structure": {"cell": {"a": 8.386, "b": 8.403, "c": 8.433, "alpha": 61.19, "beta": 61.25, "gamma": 61.38}, "sites": [["Fe", "1a", 0, 0, 0], ["Fe", "1a", 0.2122, 0.2094, 0.2077], ["Fe", "1a", 0.7102, 0.7076, 0.7043], ["Ti", "1a", 0.4983, 0.4981, 0.4956], ["V", "1a", 0.3543, 0.353, 0.351], ["V", "1a", 0.8549, 0.853, 0.851], ["P", "1a", 0.105, 0.8094, 0.3991], ["P", "1a", 0.3078, 0.6058, 0.8964], ["P", "1a", 0.4027, 0.1037, 0.8083], ["P", "1a", 0.6077, 0.8997, 0.3046], ["P", "1a", 0.8122, 0.4021, 0.102], ["P", "1a", 0.8996, 0.3055, 0.604], ["O", "1a", 0.0404, 0.8448, 0.2419], ["O", "1a", 0.0979, 0.2879, 0.4496], ["O", "1a", 0.1071, 0.7623, 0.9014], ["O", "1a", 0.1785, 0.9629, 0.3555], ["O", "1a", 0.2459, 0.0363, 0.8452], ["O", "1a", 0.2621, 0.6076, 0.421], ["O", "1a", 0.2912, 0.4504, 0.0939], ["O", "1a", 0.3588, 0.177, 0.9609], ["O", "1a", 0.3611, 0.533, 0.7357], ["O", "1a", 0.4239, 0.2601, 0.6063], ["O", "1a", 0.4516, 0.0969, 0.2871], ["O", "1a", 0.4607, 0.6811, 0.8525], ["O", "1a", 0.5349, 0.7379, 0.3576], ["O", "1a", 0.604, 0.9451, 0.796], ["O", "1a", 0.6094, 0.4243, 0.2572], ["O", "1a", 0.6799, 0.8574, 0.4584], ["O", "1a", 0.7391, 0.3579, 0.5307], ["O", "1a", 0.7662, 0.904, 0.1069], ["O", "1a", 0.8022, 0.6021, 0.9412], ["O", "1a", 0.8493, 0.2453, 0.0357], ["O", "1a", 0.8554, 0.4586, 0.6782], ["O", "1a", 0.9026, 0.1061, 0.7626], ["O", "1a", 0.945, 0.7976, 0.5975], ["O", "1a", 0.9649, 0.3593, 0.1756]], "relaxed_in": "r²SCAN+U (U = 2.5 eV on Fe, 1.4 eV on Ti and 1 eV on V)", "starting_structure": "a calculated one from the Materials Project"}, "ground_state": {"method": "r²SCAN+U", "program": "dft", "energy_above_hull_meV_per_atom": 45}, "notes_on_the_results": {"notes": ["By their coarse meshes of k-points, the list's energies can be several meV off.", "The crystal's structure is within 0.1 Å of space group R3.", "The crystal's relaxation began in space group R3 with 36 atoms in the primitive cell, and didn't keep that symmetry.", "The magnetic order is undecided, since the lowest states are too close to rank with confidence. One of them has a net moment of 10.0 μB per formula unit, and the values are for another. Spins are opposed in all of the Fe2–V1 pairs at 2.92 Å and in none of the Fe3–V2 pairs at 2.97 Å.", "This is the lowest state found from 43 collinear starts. The list's distances and energies, per Fe or V atom, are from rougher runs with fewer k-points, on the structure relaxed from parallel spins. With the two compared states relaxed and with the full k-points, this state lies 19.0 meV per Fe or V atom below parallel spins. The order that is lowest in the list ends 0.7 meV per Fe or V atom above this one. The list leaves out further states, from −16.2 up.", "The electrons with a U may settle in several states, and this is the lowest that a search found in this cell. The orbitals with a U have less symmetry than the starting structure, and the atoms were free to follow. A run that starts from free atoms' orbitals, with high parallel spins, ends instead in a metal. That lies 7 meV per atom above the lowest state that a search of the orbitals finds, with both on a starting guess that a learned potential had relaxed and DFT hadn't."]}}